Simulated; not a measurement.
{"formula": "ZrCo", "space_group": "Pnma", "property": "orbital make-up of the electronic states", "method": {"name": "r²SCAN, with Löwdin's projections of the states", "program": "our DFT code", "known_error": "In our tests on 61 crystals, our DFT code and VASP agreed within 0.05 eV on a centre and 1 point on a share nine times in ten, but another choice of orbitals often changes a share by 10 to 60% of itself, and typically moves a centre by 0.1 eV, or by 0.3 for an early metal's d and 0.7 for a metal's p."}, "notes": ["Our DFT code projects the states on free atoms' orbitals, made orthogonal by Löwdin's method, and our own script averages over energy, so counts and shares are approximate.", "A shell's centre is the mean energy of the middle 80% of its filled states, over all its element's atoms, and its marks are the means around their 10% and 90% points. Its count includes its share of the bonds, so a formally empty shell has one too.", "Energies are from the Fermi level, and states are counted down to −12 eV, or −17 for Zr 4d. A shell may have gaps between its marks, so its centre is a mean and needn't be a level. Weight in a distant band can pull a mark far out, and the centre too.", "Densities of states are of both spins, and are converged to about 5%, except beside narrow peaks and in dips. Those at the Fermi level are averaged over about 0.1 eV, so beside a steep edge they take in its tail.", "The rest of the states lies in shells that aren't named, such as most elements' outer s, or in no orbital, as between the atoms. Most metals' empty p shells aren't projected on, so their neighbours' counts and shares take in part of that weight.", "The remaining notes are on the crystal's structure and ground state.", "r²SCAN puts the magnetic metals Cr, Fe and Co too low in energy beside many of their compounds, so one that has been made can seem unstable, most of all where that element is among its competing phases.", "r²SCAN can give a metal moments that are too large, or that the real one lacks, and can choose the wrong order."], "values": {"filled_shells": {"Zr 4d": {"electrons_per_atom": 3.2, "centre_eV": -2.2, "lower_mark_eV": -3.9, "upper_mark_eV": -0.6}, "Co 3d": {"electrons_per_atom": 7.9, "centre_eV": -1.88, "lower_mark_eV": -3.1, "upper_mark_eV": -0.8}}, "states_at_the_fermi_level_per_eV_per_atom": 0.47, "mean_states_per_eV_per_atom_in_ranges_from_the_fermi_level": {"−1.5 to 0 eV": 1.49, "−0.3 to 0 eV": 0.64, "0 to 0.3 eV": 0.74, "0 to 1.5 eV": 0.76}, "shares_at_the_fermi_level_percent": {"Zr 4d": 47, "Co 3d": 34, "the rest": 19}, "states_at_the_fermi_level_per_eV_per_atom_of_its_element": {"Zr 4d": 0.44, "Co 3d": 0.32}}, "structure": {"cell": {"a": 6.05, "b": 4.295, "c": 5.013}, "sites": [["Zr", "4c", 0.1768, 0.25, 0.137], ["Co", "4c", 0.0459, 0.25, 0.6557]], "relaxed_in": "r²SCAN", "starting_structure": "a calculated one from the Open Quantum Materials Database"}, "ground_state": {"method": "r²SCAN", "program": "our DFT code", "energy_above_hull_meV_per_atom": 123, "magnetic_order": "antiferromagnetic"}, "notes_on_the_results": {"notes": ["Within 1.5 eV of the Fermi level the density of states, per eV and atom and averaged over about 0.1 eV, is highest (2.61) at −1.30 eV. Within 1.5 eV of the Fermi level it is lowest (0.45) at −0.05 eV.", "The remaining notes are on the crystal's structure and ground state.", "The crystal lies 123 meV per atom above another structure of this formula, a measured one (COD 1524036) in space group Pm-3m."]}, "run_times": {"this_property": ["Our DFT code, r²SCAN single point with density of states (8 atoms, 336 k-points, 2,145-point k-mesh for the density of states, spin-polarised): 85 s on 16 vCPUs (AMD EPYC)."]}}